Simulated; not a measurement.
{"formula": "WAl12", "space_group": "Im-3", "property": "Raman spectrum", "method": {"name": "harmonic modes at Γ, from force constants by perturbation theory in r²SCAN", "program": "The DFT code, with our own scripts for the modes and their symmetries", "known_error": "In our tests on 8 metals, half of 23 measured Raman lines were met within 2.1%, but three were 13 to 15% off."}, "notes": ["The lines' areas aren't calculated.", "The k-points can move a metal's low modes far: in our tests a denser mesh raised one by half in one metal, and made a large imaginary one real in another.", "The values leave out spin–orbit coupling."], "caution": "Some of these results are doubtful; see the notes after them.", "values": {"lines_allowed_by_symmetry": 8, "strongest_line_cm-1": null, "strongest_line_percent_of_area": null, "strongest_line_efficiency_1e-9_per_cm_per_sr": null, "total_efficiency_1e-9_per_cm_per_sr": null, "lines": [{"frequency_cm-1": 152, "symmetry": "Tg", "kinetic_energy_and_motion": "Al 100%"}, {"frequency_cm-1": 166, "symmetry": "Ag", "kinetic_energy_and_motion": "Al 100%"}, {"frequency_cm-1": 189, "symmetry": "Tg", "kinetic_energy_and_motion": "Al 100%"}, {"frequency_cm-1": 216, "symmetry": "Eg", "kinetic_energy_and_motion": "Al 100%"}, {"frequency_cm-1": 247, "symmetry": "Tg", "kinetic_energy_and_motion": "Al 100%"}, {"frequency_cm-1": 314, "symmetry": "Tg", "kinetic_energy_and_motion": "Al 100%"}, {"frequency_cm-1": 330, "symmetry": "Eg", "kinetic_energy_and_motion": "Al 100%"}, {"frequency_cm-1": 386, "symmetry": "Ag", "kinetic_energy_and_motion": "Al 100%"}], "optical_modes_by_where_symmetry_allows_them": {"Raman": "2Ag + 2Eg + 4Tg", "infrared": "5Tu", "neither Raman nor infrared": "Au + Eu"}}, "structure": {"cell": {"a": 7.539}, "sites": [["W", "2a", 0, 0, 0], ["Al", "24g", 0, 0.1869, 0.3074]], "relaxed_in": "r²SCAN", "starting_structure": "a calculated one from the Materials Project"}, "ground_state": {"method": "r²SCAN", "program": "dft", "energy_above_hull_meV_per_atom": 17, "magnetic_order": "none"}, "notes_on_the_results": {"notes": ["In r²SCAN the crystal has no gap, so any laser would be in resonance.", "A separate calculation of its harmonic spectrum, by frozen waves, found no imaginary mode at its own wavevectors."]}, "run_times": {"this_property": ["r²SCAN DFPT Γ-point phonons with their ground state (13 atoms, 8×8×8 k-mesh): 2.4 min on 16 vCPUs (AMD EPYC)."]}}